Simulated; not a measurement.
{"formula": "AcSeI", "space_group": "P4/nmm", "property": "band gap", "method": {"name": "HSE06, without phonons or spin–orbit coupling, but for the values that name the coupling", "program": "dft", "known_error": "In our tests on 150 semiconductors to which it gave 1 to 4 eV, HSE06 missed the measured gap by 0.3 eV on average, and was up to about 1 eV too narrow in ionic ones."}, "notes": ["The change that spin–orbit coupling makes to the gap is from HSE06 made self-consistent with it."], "caution": "The crystal's structure or ground state is in some doubt; see the notes after the results.", "values": {"band_gap_eV": 3.38, "gap_type": "indirect", "valence_top_at": "Γ", "conduction_bottom_at": "M", "least_direct_gap_eV": 3.46, "least_direct_gap_at": "Γ", "band_gap_with_spin_orbit_eV": 3.35, "least_direct_gap_with_spin_orbit_eV": 3.42}, "structure": {"origin_choice": 2, "cell": {"a": 5.404, "c": 7.699}, "sites": [["Ac", "2c", 0.25, 0.25, 0.1975], ["Se", "2a", 0.75, 0.25, 0], ["I", "2b", 0.75, 0.25, 0.5]], "relaxed_in": "r²SCAN+rVV10", "starting_structure": "a calculated one from the Alexandria database"}, "ground_state": {"method": "r²SCAN+rVV10", "program": "dft", "energy_above_hull_meV_per_atom": 57, "band_gap_eV": 2.91, "band_gap_with_spin_orbit_eV": 2.88, "magnetic_order": "none"}, "notes_on_the_results": {"notes": ["The remaining notes are on the crystal's structure and ground state.", "The crystal's relaxation began in space group P2_1/m with 6 atoms in the primitive cell, and ended within 0.03 Å of the higher symmetry of space group P4/nmm.", "The crystal's strongest bonds, judged by their lengths, formed layers before its relaxation, and now form a three-dimensional network."]}, "run_times": {"this_property": ["HSE06 single point with band energies, 2 runs (6 atoms): 9 s (18 k-points, bands at 2 k-points) and 30 s (54 k-points, bands at 6 k-points) on 16 vCPUs.", "HSE06+SOC single point with band energies (6 atoms, 18 k-points, bands at 2 k-points): 5.5 min on 32 vCPUs (Intel Xeon).", "Together these used 3.1 vCPU-hours."]}}